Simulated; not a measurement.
{"formula": "MnPt3", "space_group": "Cmmm", "property": "electric field gradients and quadrupole couplings", "method": {"name": "r²SCAN", "program": "our DFT code", "known_error": "In our tests on 74 crystals, none a known magnet or with a U, 83 quadrupole couplings lay typically 10% from the measured ones, but small ones can be far off, and in four salts with nearly degenerate d orbitals Fe's Mössbauer splittings were mostly 1.6 to 3 times too large."}, "notes": ["The gradients are for atoms at rest. Vzz is the tensor's principal value of largest size. A coupling is the size of eQVzz/h, for the isotope's tabulated quadrupole moment Q (Stone, IAEA, INDC(NDS)-0833, 2021). A site's number counts its element's sites in the structure's order. The gradients are calculated with harder PAW data than usual, which can change the gradients at elements other than Pt by about a tenth.", "Spin–orbit coupling is left out, which can move the gradients at and beside Pt. In our tests it moved some heavy elements' by next to nothing, and Bi's in Bi₂Se₃ by over half.", "The gradients are those of the magnetic state, whose order, uneven filling of the orbitals or slight distortion can give a site a gradient or an asymmetry that the structure's symmetry forbids. Where it makes a site's atoms differ, the largest is given. An NQR line leaves out the hyperfine field of that order, which would split it.", "The remaining notes are on the crystal's structure and ground state.", "A non-collinear magnetic order, of which none was calculated, may be lower.", "r²SCAN can give a metal moments that are too large, or that the real one lacks, and can choose the wrong order."], "caution": "Some of these results are doubtful; see the notes after them.", "values": {"sites": {"Mn": {"Vzz_1e21_V_per_m2": 2.71, "asymmetry": 0.18, "isotope": "55Mn", "quadrupole_coupling_size_MHz": 21.6, "highest_NQR_line_MHz": 6.44}}}, "structure": {"cell": {"a": 5.554, "b": 7.694, "c": 2.818}, "sites": [["Mn", "2a", 0, 0, 0], ["Pt", "2b", 0.5, 0, 0], ["Pt", "4f", 0.25, 0.25, 0.5]], "relaxed_in": "r²SCAN", "starting_structure": "a calculated one from the Alexandria database"}, "ground_state": {"method": "r²SCAN", "program": "our DFT code", "energy_above_hull_meV_per_atom": 59, "magnetic_order": "antiferromagnetic"}, "notes_on_the_results": {"notes": ["By Löwdin's projections, Pt1's d orbitals hold 8.97 electrons, and dxy + dx²−y² − (dxz + dyz)/2 − dz² is −0.05, with z along the axis of Vzz; Pt2's d orbitals hold 9.05 electrons, and dxy + dx²−y² − (dxz + dyz)/2 − dz² is −0.09, with z along the axis of Vzz. These counts move charge from anions to cations, so they compare only between sites with like neighbours, and to about 0.03 electron. A positive imbalance makes Vzz more positive, but uneven p orbitals, which aren't counted, often outweigh it.", "The gradient at Pt1 and Pt2 is what is left of large parts that cancel. In our repeats of gradients over 0.3 × 10²¹ V/m² that passed our other checks, our DFT code's and VASP's sizes differed by over a quarter at 3 of 36 sites of Pd and 12 of 55 of Pt.", "At Mn, a coarser mesh of k-points may change the gradient by up to a quarter, or by 0.04 × 10²¹ V/m² where it is small.", "The remaining notes are on the crystal's structure and ground state.", "The crystal lies 59 meV per atom above another structure of this formula, a measured one (COD 1523341) in space group Pm-3m."]}, "run_times": {"this_property": ["Our DFT code, r²SCAN single point with electric field gradients, 2 runs (8 atoms, spin-polarised, 800 eV cutoff): 33 s (1,536 k-points) and 2.6 min (3,456 k-points) on 16 vCPUs (AMD EPYC).", "Our DFT code, r²SCAN single point (8 atoms, 810 k-points, spin-polarised): 56 s on 16 vCPUs (Intel Xeon).", "Together these used 65 vCPU-minutes."]}}